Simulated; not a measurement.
{"formula": "SrAg2SiSe3S", "space_group": "P1", "property": "second-order optical susceptibility", "method": {"name": "r²SCAN perturbation theory to third order, for the electrons at low frequency with the ions held, on the structure from r²SCAN+rVV10", "program": "The DFT code, with our own scripts for the figures over directions", "known_error": "In our tests on CdTe, ZnGeP₂, GaAs and ZnO, whose gaps in r²SCAN are under 1.5 eV, the largest entries were 1.2, 1.2, 1.35 and 3.2 times those measured with infrared light (ZnO's by Zu et al., arXiv:2304.14532), and a smaller entry was far rougher."}, "notes": ["The response has local fields but no excitons, and keeps r²SCAN's own gap, which is about 0.7 eV on its k-mesh, though a mesh can miss the band edges.", "d is half of χ⁽²⁾, in Voigt's notation with x along a and y in the plane of a and b. Symmetry, and Kleinman's at low frequency, gives the entries that aren't listed, and all change sign in the inverted crystal.", "A powder's d is Kurtz and Perry's root mean square over orientations, which ignores phase matching. The largest d is a size, without its sign.", "The remaining notes are on the crystal's structure and ground state.", "r²SCAN+rVV10 puts Cu's and Ag's filled d levels too high, so such a compound's gap is typically 0.6 to 1.1 eV too narrow, and can close."], "structure": {"cell": {"a": 6.233, "b": 6.305, "c": 6.322, "alpha": 104, "beta": 111.96, "gamma": 112.37}, "sites": [["Ag", "1a", 0, 0, 0], ["Ag", "1a", -0.0006, 0.4004, 0.3718], ["Sr", "1a", 0.4974, 0.1866, 0.6751], ["Si", "1a", 0.511, 0.6871, 0.1769], ["Se", "1a", 0.1223, 0.3383, 0.8258], ["Se", "1a", 0.4977, 0.0355, 0.1466], ["Se", "1a", 0.5112, 0.6632, 0.5309], ["S", "1a", 0.8655, 0.7065, 0.1944]], "relaxed_in": "r²SCAN+rVV10", "starting_structure": "a calculated one from the Open Quantum Materials Database"}, "values": {"powder_d_pm_per_V": 4.5, "largest_d_with_pump_and_harmonic_polarised_alike_pm_per_V": 7.47, "light_polarised_for_that_d": "at θ = 83° from z and φ = −165° from x", "d_pm_per_V": {"d11": 6.88, "d22": 6.3, "d33": -3.39, "d23": -1.82, "d13": -1.38, "d16": 1.1, "d31": -0.98, "d14": -0.74, "d12": 0.73, "d32": 0.5}, "refractive_indices_for_light_polarised": {"at θ = 53° from z and φ = 146° from x": 2.416, "at θ = 37° from z and φ = −29° from x": 2.589, "at θ = 88° from z and φ = −122° from x": 2.678}, "miller_ratio_pm_per_V": 0.026}, "ground_state": {"method": "r²SCAN+rVV10", "program": "dft", "energy_above_hull_meV_per_atom": 17, "magnetic_order": "none"}, "notes_on_the_results": {"notes": ["Miller's ratio is the powder's d over the cube of the mean linear susceptibility. The run bounds its own numerical error at 0.01 pm/V in an entry of d."]}, "run_times": {"this_property": ["r²SCAN DFPT Raman tensors and χ⁽²⁾ with their ground state (8 atoms, 4×4×4 k-mesh, 8×8×8 k-mesh for the density and further k-points of its own for the field's response): 9.9 min on 16 vCPUs (AMD EPYC)."]}}